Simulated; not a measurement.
{"fragment": "ScHCl2", "formula": "ScHCl2", "face": "Al₃Sc(111)", "about": "Part of a network of reactions for the thermal atomic layer deposition of Al3Sc on itself. The slab was cut from the crystal at rev-vdW-DF2's lattice (a = 4.094 Å), and is 7.3 Å thick, with its lowest 50% of atoms held and Al and Sc outermost. In rev-vdW-DF2 it had the lowest surface energy of 9 endings of 5 low-index faces that aren't polar, each in its smallest cell, at chemical potentials midway between those of the film's equilibria with its two neighbouring solids. In rev-vdW-DF2's tests of this slab with Cl, CO and an adatom, a finer k-mesh than the energies' moved an energy of adsorption by up to 0.03 eV (2.3%), a wider cell (where the site was the same) by 0.04 eV (2.8%), and more held layers by 0.11 eV (7.6%), where the percentages are of those energies' mean size.", "method": "Plane-wave PAW DFT. rev-vdW-DF2 made the structures and vibrations, from starts that learned potentials proposed, and r²SCAN+rVV10, optB88-vdW and RPBE are single points on those structures. optB88-vdW is close kin to rev-vdW-DF2, so their agreement shows little, and RPBE has no dispersion, so it binds large fragments too weakly. A star marks what is adsorbed. Each fragment is alone in its cell on a clean face, where a film that grows is crowded and rough. Energies are electronic, with no zero-point energy unless they say so. The slab is Al48Sc16, with its lowest 32 atoms held, in a cell of 1.16 nm² by 25 Å, with a dipole correction. Its k-mesh is 2×2 shifted for structures and 3×3 shifted for energies, which are extrapolated from a Gaussian smearing of 0.2 eV. Each energy had a search for lower electronic states. rev-vdW-DF2's also tested for a magnet, and the other methods have spin only where it found one. Free molecules and solids were relaxed in rev-vdW-DF2 too, in cells and meshes of their own, and each method has one cutoff for them and the slab. Atoms count as bonded within 1.22 times the sum of their covalent radii plus 0.1 Å, and hollows of different stacking aren't told apart. Wavenumbers are with the slab held still, so by the reduced mass the stretch of a bond to one of its atoms is too low, by up to about half where that atom is much the lighter.", "search": "The learned potential PET-MAD relaxed 112 starts, which were made by docking it at random sites. It then tried 64 changes to the lowest. Another learned potential relaxed 144 more starts. DFT relaxed 5 of the proposed structures.", "known_errors": ["Against 9 binding energies of H, O and small molecules on Ru, Rh and Ir, derived from measurements, the mean absolute error was 0.33 eV (29% of the mean size) in rev-vdW-DF2, 0.49 (43%) in r²SCAN+rVV10, 0.33 (29%) in optB88-vdW and 0.29 (25%) in RPBE. In rev-vdW-DF2, all of them were too strong. RPBE's error is mostly that of NH₃ and two alkanes, which it binds too weakly or not at all. In rev-vdW-DF2, 7 differences between them of over 0.2 eV (0.61 on average) were 25% off, and 100% had the right sign. So rev-vdW-DF2 missed our pass mark (0.2 eV and 25%, with differences under 50% off and 85% right in sign). Trends between faces are barely tested. No measured case had a halogen, a precursor or a large ligand, or was on Mo or a compound.", "In all 26 whole reactions that were checked against tabulated enthalpies (of metal halides, carbonyls and RuO₄), all four methods put the way from the gaseous precursor to the film too far uphill, by a mean 1.6 to 1.9 eV a molecule (47% to 57% of the mean size). Their spread doesn't show this error, and how it's shared among the steps is unknown.", "A random 75 early fragments were searched again, about three times as hard and from another seed. In rev-vdW-DF2 that found a state over 0.1 eV lower (3% of a mean formation energy) in 6 of them, by at most 0.8 eV. The larger ones among them had had about 50 to 65 starts on PET-MAD, where later ones have 112."], "formation_energy_eV": {"reaction": "Sc(solid) + 2 HCl(g) → ScHCl2* + 0.5 H2(g)", "rev-vdW-DF2": -5.23, "r²SCAN+rVV10": -5.55, "optB88-vdW": -5.43, "RPBE": -4.36, "range": "1.19 eV, 23% of their mean size (0.32 eV without RPBE)", "signs": "agree"}, "in_rev-vdW-DF2": {"bonded": "Sc to 3 Al and 2 Sc; Cl to 1 Sc (×2); H to 1 Al and 1 Sc", "bonds_to_the_slab_Å": {"Sc1–Al(s)": [2.71, 2.87, 2.89], "Sc1–Sc(s)": [3.59, 3.62], "Cl2–Sc(s)": [2.63], "Cl3–Sc(s)": [2.63], "H4–Al(s)": [1.88], "H4–Sc(s)": [2.16]}, "own_bonds_Å": {"Sc1–Cl2": 2.46, "Sc1–Cl3": 2.46, "Sc1–H4": 2.07}, "bader_charge_e": -0.79, "bader_charges_e": {"Sc1": 1.46, "Cl2": -0.73, "Cl3": -0.73, "H4": -0.79}, "work_function_eV": {"clean": 4.43, "with_it": 4.46}, "d_band_centre_of_the_bonded_atoms_when_clean_eV": 1.95, "largest_move_of_a_slab_atom_Å": 0.33, "wavenumbers_cm-1": "64 67 87 123 144 147 207 278 309 525 778 1059", "poses_and_their_eV_above_it_on_the_structures_mesh": [["Sc to 3 Al and 2 Sc; Cl to 1 Sc (×2); H to 1 Al and 1 Sc", 0.0], ["Sc to 3 Al and 2 Sc; Cl to 1 Sc (×2); H to 1 Sc", 0.05], ["Sc to 3 Al and 2 Sc; Cl to 1 Sc (×2); H to 1 Al and 1 Sc", 0.15], ["Sc to 3 Al and 1 Sc; Cl to 1 Sc; H to 1 Al and 1 Sc", 0.27]], "structure_Å": "Sc1 0.00 0.00 1.84; Cl2 -2.12 -1.00 2.58; Cl3 2.14 -0.94 2.61; H4 -0.65 1.87 1.22; Sc(s) -2.83 -1.42 0.07; Sc(s) 2.80 -1.42 0.11; Al(s) -0.01 -1.68 -0.29; Al(s) -1.64 1.16 -0.21; Al(s) 1.63 1.16 -0.25; Sc(s) -0.02 3.48 -0.07"}, "run_times": ["a search for a fragment's poses with the learned potential PET-MAD (68 atoms): 391 s on 16 vCPUs (AMD EPYC).", "relaxations with a learned potential, and not DFT (68 atoms): 14 s on one shared H100.", "rev-vdW-DF2 relaxation of a slab, 6 runs (64 to 68 atoms): 17 to 122 s each on 16 vCPUs (AMD EPYC).", "rev-vdW-DF2 single point on a slab, with a search for lower electronic states, 3 runs (64 to 68 atoms): 14 to 178 s each on 16 vCPUs (AMD EPYC).", "r²SCAN+rVV10 single point on a slab, with a search for lower electronic states, 2 runs (64 to 68 atoms): 59 to 102 s each on 16 vCPUs (AMD EPYC).", "optB88-vdW single point on a slab, with a search for lower electronic states, 2 runs (64 to 68 atoms): 23 to 38 s each on 16 vCPUs (AMD EPYC).", "RPBE single point on a slab, with a search for lower electronic states, 2 runs (64 to 68 atoms): 12 to 24 s each on 16 vCPUs (AMD EPYC).", "rev-vdW-DF2 force constants of an adsorbate by finite differences in the DFT code (68 atoms): 259 s on 16 vCPUs (AMD EPYC)."]}